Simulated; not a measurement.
{"formula": "Ba3Be2[B4O9(OH)](BO3)", "space_group": "Cm", "property": "band gap", "method": {"name": "HSE06, without phonons or spin–orbit coupling, but for the values that name the coupling", "program": "dft", "known_error": "In our tests on crystals other than halides to which it gave 4 to 6 eV, HSE06 missed 14 measured band gaps by 0.4 eV on average, nearly always too narrow, and 28 edges of absorption by as much, either way."}, "values": {"band_gap_eV": 5.19, "gap_type": "direct", "valence_top_at": "Γ", "conduction_bottom_at": "Γ", "least_direct_gap_eV": 5.19, "band_gap_with_spin_orbit_eV": 5.19}, "structure": {"cell": {"a": 8.767, "b": 10.639, "c": 6.719, "beta": 110.26}, "sites": [["Ba", "2a", 0, 0, 0], ["Ba", "4b", 0.2109, 0.2167, 0.57], ["Be", "4b", 0.4317, 0.142, 0.151], ["H", "2a", 0.6039, 0, 0.2004], ["B", "2a", 0.4507, 0, 0.4882], ["B", "2a", 0.577, 0, 0.8907], ["B", "2a", 0.9708, 0, 0.5381], ["B", "4b", 0.1669, 0.275, 0.0218], ["O", "2a", 0.0633, 0, 0.4069], ["O", "2a", 0.4419, 0, 0.6953], ["O", "2a", 0.5058, 0, 0.0755], ["O", "4b", 0.0667, 0.2626, 0.1353], ["O", "4b", 0.1794, 0.3878, 0.9198], ["O", "4b", 0.2565, 0.1749, 0.9973], ["O", "4b", 0.4336, 0.3875, 0.6135], ["O", "4b", 0.4498, 0.1127, 0.3928]], "relaxed_in": "r²SCAN", "starting_structure": "a calculated one from the Materials Project"}, "ground_state": {"method": "r²SCAN", "program": "dft", "energy_above_hull_meV_per_atom": 36, "band_gap_eV": 4.03, "magnetic_order": "none"}, "notes_on_the_results": {"notes": ["Spin–orbit coupling doesn't change the gap in r²SCAN on this structure, and so is taken not to change HSE06's."]}, "run_times": {"this_property": ["HSE06 single point with band energies (24 atoms, 18 k-points, bands at 4 k-points): 24 s on 16 vCPUs (Intel Xeon).", "r²SCAN+SOC single point with band energies (24 atoms, 36 k-points, with a search for the band edges over many further k-points): 41 s on 16 vCPUs (AMD EPYC).", "Together these used 17 vCPU-minutes.", "Of these, the runs added for a study of the band edges with spin–orbit coupling (methods run: r²SCAN+SOC) used 11 vCPU-minutes.", "A calculation may also rest on runs that weren't added for it."]}}